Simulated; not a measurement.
{"series": "Sn adatoms at steps of Cu", "what_changes": "the step", "about": "These values are gathered from the members' own records, and the series may have further members that aren't given here. A pair of members is compared in the methods that have both. The methods disagree on it if two put it in opposite orders, each by more than any stated margin, and it's otherwise too close to tell if one is within that margin. Signs are counted likewise. A percentage is null where the mean size is within the margin. Agreement between methods doesn't show that they're right.", "quantities": [{"quantity": "barrier for hopping along the step's foot, in eV", "methods_and_checks": ["Plane-wave PAW in the DFT code. Sites and paths were searched on a learned potential that was corrected to each member's first method, and were converged in every semilocal one, while any hybrid's values are single points. The steps lie only four to six rows apart, and wider terraces weren't tried. That, the slab's thinness and its k-mesh can each move a small value by a large part of itself. A barrier for hopping is the highest saddle on the lowest route that was found from the adatom's lowest site to a copy of it, less that site's energy. Against 5 measured barriers along steps, r²SCAN+rVV10's median error is 35% (0.27 eV), and against 10 measured Ehrlich–Schwoebel barriers it is 0.15 eV (120% of their mean size), with 0.68 eV the worst. PBEsol's are 39% and 136%, and RPBE's 30% and 98%. Always guessing the median measured value would err by 18% and 0.05 eV (44%), so both miss our marks. It was noticed afterwards that one measured descent probably counts from a trap at the step's brink. Counted so, r²SCAN+rVV10's median error falls to 0.10 eV (85%), which still misses. Real steps have kinks, at which descent can be easier."], "members": [{"member": "a B step (with a triangular microfacet) of Cu(111)", "r²SCAN+rVV10": 0.298, "PBEsol": 0.293, "RPBE": 0.25}, {"member": "a close-packed step of Cu(100)", "r²SCAN+rVV10": 0.229, "PBEsol": 0.225, "RPBE": 0.191}, {"member": "an A step (with a square microfacet) of Cu(111)", "r²SCAN+rVV10": 0.237, "PBEsol": 0.233, "RPBE": 0.207}], "agreement": {"margin": 0.02, "all methods": {"on_each_member's_sign": {"agree": 3, "disagree": 0}, "on_each_pair's_order": {"agree": 2, "disagree": 0, "too_close_to_tell": 1}}, "PBEsol against r²SCAN+rVV10": {"on_each_member's_sign": {"agree": 3, "disagree": 0}, "on_each_pair's_order": {"agree": 2, "disagree": 0, "too_close_to_tell": 1}, "mean_difference": -0.00433, "mean_absolute_difference_as_percent_of_the_mean_size": 1.7, "mean_absolute_difference_in_changes_between_members_as_percent_of_their_mean_size": 1.4}, "RPBE against r²SCAN+rVV10": {"on_each_member's_sign": {"agree": 3, "disagree": 0}, "on_each_pair's_order": {"agree": 2, "disagree": 0, "too_close_to_tell": 1}, "mean_difference": -0.0387, "mean_absolute_difference_as_percent_of_the_mean_size": 15.2, "mean_absolute_difference_in_changes_between_members_as_percent_of_their_mean_size": 26.1}}}, {"quantity": "Ehrlich–Schwoebel barrier, by a hop, in eV", "methods_and_checks": ["Plane-wave PAW in the DFT code. Sites and paths were searched on a learned potential that was corrected to each member's first method, and were converged in every semilocal one, while any hybrid's values are single points. The steps lie only four to six rows apart, and wider terraces weren't tried. That, the slab's thinness and its k-mesh can each move a small value by a large part of itself. An Ehrlich–Schwoebel barrier is the descent's saddle less that of the terrace's hop. Against 5 measured barriers along steps, r²SCAN+rVV10's median error is 35% (0.27 eV), and against 10 measured Ehrlich–Schwoebel barriers it is 0.15 eV (120% of their mean size), with 0.68 eV the worst. PBEsol's are 39% and 136%, and RPBE's 30% and 98%. Always guessing the median measured value would err by 18% and 0.05 eV (44%), so both miss our marks. It was noticed afterwards that one measured descent probably counts from a trap at the step's brink. Counted so, r²SCAN+rVV10's median error falls to 0.10 eV (85%), which still misses. Real steps have kinks, at which descent can be easier."], "members": [{"member": "a B step (with a triangular microfacet) of Cu(111)", "r²SCAN+rVV10": 0.51, "PBEsol": 0.508, "RPBE": 0.439}, {"member": "a close-packed step of Cu(100)", "r²SCAN+rVV10": 0.426, "PBEsol": 0.418, "RPBE": 0.333}, {"member": "an A step (with a square microfacet) of Cu(111)", "r²SCAN+rVV10": 0.448, "PBEsol": 0.445, "RPBE": 0.378}], "agreement": {"margin": 0.02, "all methods": {"on_each_member's_sign": {"agree": 3, "disagree": 0}, "on_each_pair's_order": {"agree": 3, "disagree": 0}}, "PBEsol against r²SCAN+rVV10": {"on_each_member's_sign": {"agree": 3, "disagree": 0}, "on_each_pair's_order": {"agree": 3, "disagree": 0}, "mean_difference": -0.00433, "mean_absolute_difference_as_percent_of_the_mean_size": 0.9, "mean_absolute_difference_in_changes_between_members_as_percent_of_their_mean_size": 7.1}, "RPBE against r²SCAN+rVV10": {"on_each_member's_sign": {"agree": 3, "disagree": 0}, "on_each_pair's_order": {"agree": 3, "disagree": 0}, "mean_difference": -0.078, "mean_absolute_difference_as_percent_of_the_mean_size": 16.9, "mean_absolute_difference_in_changes_between_members_as_percent_of_their_mean_size": 27.4}}}, {"quantity": "Ehrlich–Schwoebel barrier, by exchange, in eV", "methods_and_checks": ["Plane-wave PAW in the DFT code. Sites and paths were searched on a learned potential that was corrected to each member's first method, and were converged in every semilocal one, while any hybrid's values are single points. The steps lie only four to six rows apart, and wider terraces weren't tried. That, the slab's thinness and its k-mesh can each move a small value by a large part of itself. An Ehrlich–Schwoebel barrier is the descent's saddle less that of the terrace's hop. Against 5 measured barriers along steps, r²SCAN+rVV10's median error is 35% (0.27 eV), and against 10 measured Ehrlich–Schwoebel barriers it is 0.15 eV (120% of their mean size), with 0.68 eV the worst. PBEsol's are 39% and 136%, and RPBE's 30% and 98%. Always guessing the median measured value would err by 18% and 0.05 eV (44%), so both miss our marks. It was noticed afterwards that one measured descent probably counts from a trap at the step's brink. Counted so, r²SCAN+rVV10's median error falls to 0.10 eV (85%), which still misses. Real steps have kinks, at which descent can be easier."], "members": [{"member": "a B step (with a triangular microfacet) of Cu(111)", "r²SCAN+rVV10": 0.046, "PBEsol": 0.041, "RPBE": 0.024}, {"member": "a close-packed step of Cu(100)", "r²SCAN+rVV10": -0.008, "PBEsol": -0.001, "RPBE": -0.057}, {"member": "an A step (with a square microfacet) of Cu(111)", "r²SCAN+rVV10": 0.15, "PBEsol": 0.151, "RPBE": 0.103}], "agreement": {"margin": 0.02, "all methods": {"on_each_member's_sign": {"agree": 2, "disagree": 0, "too_close_to_tell": 1}, "on_each_pair's_order": {"agree": 3, "disagree": 0}}, "PBEsol against r²SCAN+rVV10": {"on_each_member's_sign": {"agree": 2, "disagree": 0, "too_close_to_tell": 1}, "on_each_pair's_order": {"agree": 3, "disagree": 0}, "mean_difference": 0.001, "mean_absolute_difference_as_percent_of_the_mean_size": 6.4, "mean_absolute_difference_in_changes_between_members_as_percent_of_their_mean_size": 7.6}, "RPBE against r²SCAN+rVV10": {"on_each_member's_sign": {"agree": 2, "disagree": 0, "too_close_to_tell": 1}, "on_each_pair's_order": {"agree": 3, "disagree": 0}, "mean_difference": -0.0393, "mean_absolute_difference_as_percent_of_the_mean_size": 57.8, "mean_absolute_difference_in_changes_between_members_as_percent_of_their_mean_size": 17.1}}}, {"quantity": "energy at the step's foot, from the terrace, in eV", "methods_and_checks": ["Plane-wave PAW in the DFT code. Sites and paths were searched on a learned potential that was corrected to each member's first method, and were converged in every semilocal one, while any hybrid's values are single points. The steps lie only four to six rows apart, and wider terraces weren't tried. That, the slab's thinness and its k-mesh can each move a small value by a large part of itself. It is negative where the step's foot binds the adatom more strongly than the terrace does. It wasn't checked against measurements."], "members": [{"member": "a B step (with a triangular microfacet) of Cu(111)", "r²SCAN+rVV10": -0.739, "PBEsol": -0.733, "RPBE": -0.564}, {"member": "a close-packed step of Cu(100)", "r²SCAN+rVV10": -0.44, "PBEsol": -0.429, "RPBE": -0.32}, {"member": "an A step (with a square microfacet) of Cu(111)", "r²SCAN+rVV10": -0.908, "PBEsol": -0.895, "RPBE": -0.723}], "agreement": {"margin": 0.02, "all methods": {"on_each_member's_sign": {"agree": 3, "disagree": 0}, "on_each_pair's_order": {"agree": 3, "disagree": 0}}, "PBEsol against r²SCAN+rVV10": {"on_each_member's_sign": {"agree": 3, "disagree": 0}, "on_each_pair's_order": {"agree": 3, "disagree": 0}, "mean_difference": 0.01, "mean_absolute_difference_as_percent_of_the_mean_size": 1.4, "mean_absolute_difference_in_changes_between_members_as_percent_of_their_mean_size": 1.5}, "RPBE against r²SCAN+rVV10": {"on_each_member's_sign": {"agree": 3, "disagree": 0}, "on_each_pair's_order": {"agree": 3, "disagree": 0}, "mean_difference": 0.16, "mean_absolute_difference_as_percent_of_the_mean_size": 23.0, "mean_absolute_difference_in_changes_between_members_as_percent_of_their_mean_size": 13.9}}}, {"quantity": "adsorption energy at the step's foot, in eV", "methods_and_checks": ["Plane-wave PAW in the DFT code. Sites and paths were searched on a learned potential that was corrected to each member's first method, and were converged in every semilocal one, while any hybrid's values are single points. The steps lie only four to six rows apart, and wider terraces weren't tried. That, the slab's thinness and its k-mesh can each move a small value by a large part of itself. An adsorption energy is from the clean slab and the free atom, and is negative where the atom binds. Against 26 measured adsorption energies of metal atoms, nearly all on metals, r²SCAN+rVV10's median error is 26% (0.53 eV; always guessing the measured median gives 15%), and it binds too strongly in 21. That misses our mark of 10%."], "members": [{"member": "a B step (with a triangular microfacet) of Cu(111)", "r²SCAN+rVV10": -4.403, "PBEsol": -4.513, "RPBE": -3.46}, {"member": "a close-packed step of Cu(100)", "r²SCAN+rVV10": -4.424, "PBEsol": -4.523, "RPBE": -3.453}, {"member": "an A step (with a square microfacet) of Cu(111)", "r²SCAN+rVV10": -4.539, "PBEsol": -4.632, "RPBE": -3.565}], "agreement": {"margin": 0.02, "all methods": {"on_each_member's_sign": {"agree": 3, "disagree": 0}, "on_each_pair's_order": {"agree": 2, "disagree": 0, "too_close_to_tell": 1}}, "PBEsol against r²SCAN+rVV10": {"on_each_member's_sign": {"agree": 3, "disagree": 0}, "on_each_pair's_order": {"agree": 2, "disagree": 0, "too_close_to_tell": 1}, "mean_difference": -0.101, "mean_absolute_difference_as_percent_of_the_mean_size": 2.3, "mean_absolute_difference_in_changes_between_members_as_percent_of_their_mean_size": 12.5}, "RPBE against r²SCAN+rVV10": {"on_each_member's_sign": {"agree": 3, "disagree": 0}, "on_each_pair's_order": {"agree": 2, "disagree": 0, "too_close_to_tell": 1}, "mean_difference": 0.963, "mean_absolute_difference_as_percent_of_the_mean_size": 21.6, "mean_absolute_difference_in_changes_between_members_as_percent_of_their_mean_size": 22.8}}}]}